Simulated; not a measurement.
{"formula": "Sr3AlO", "space_group": "Pm-3m", "property": "orbital make-up of the electronic states", "method": {"name": "r²SCAN+rVV10, with Löwdin's projections of the states", "program": "our DFT code", "known_error": "In our tests on 61 crystals, our DFT code and VASP agreed within 0.05 eV on a centre and 1 point on a share nine times in ten, but another choice of orbitals often changes a share by 10 to 60% of itself, and typically moves a centre by 0.1 eV, or by 0.3 for an early metal's d and 0.7 for a metal's p."}, "notes": ["Our DFT code projects the states on free atoms' orbitals, made orthogonal by Löwdin's method, and our own script averages over energy, so counts and shares are approximate.", "A shell's centre is the mean energy of the middle 80% of its filled states, over all its element's atoms, and its marks are the means around their 10% and 90% points. Its count includes its share of the bonds, so a formally empty shell has one too.", "What a shell has below the lowest energy that is counted, as in the 2s bands of N, O and F, is left out, so its count can be short.", "Energies are from the Fermi level, and states are counted down to −12 eV. A shell may have gaps between its marks, so its centre is a mean and needn't be a level. Weight in a distant band can pull a mark far out, and the centre too.", "Densities of states are of both spins, and are converged to about 5%, except beside narrow peaks and in dips. Those at the Fermi level are averaged over about 0.1 eV, so beside a steep edge they take in its tail.", "The rest of the states lies in shells that aren't named, such as most elements' outer s, or in no orbital, as between the atoms. Most metals' empty p shells aren't projected on, so their neighbours' counts and shares take in part of that weight.", "The empty d shell of Sr is projected on for the shares, and not for the counts.", "The d shell of Sr is wide enough to take in part of the neighbours' states, so its weight at the Fermi level can be too high.", "The remaining notes are on the crystal's structure and ground state.", "r²SCAN+rVV10 can give a metal moments that are too large, or that the real one lacks, and can choose the wrong order."], "caution": "The crystal's structure or ground state is in some doubt; see the notes after the results.", "structure": {"cell": {"a": 5.149}, "sites": [["Sr", "3c", 0, 0.5, 0.5], ["Al", "1a", 0, 0, 0], ["O", "1b", 0.5, 0.5, 0.5]], "relaxed_in": "r²SCAN+rVV10", "starting_structure": "a calculated one from the Alexandria database"}, "values": {"filled_shells": {"Al 3p": {"electrons_per_atom": 3.5, "centre_eV": -0.75, "lower_mark_eV": -1.6, "upper_mark_eV": -0.2}, "O 2p": {"electrons_per_atom": 5.4, "centre_eV": -4.06, "lower_mark_eV": -4.7, "upper_mark_eV": -3.5}}, "states_at_the_fermi_level_per_eV_per_atom": 0.39, "mean_states_per_eV_per_atom_in_ranges_from_the_fermi_level": {"−1.5 to 0 eV": 0.59, "−0.3 to 0 eV": 0.63, "0 to 0.3 eV": 0.53, "0 to 1.5 eV": 0.23}, "shares_at_the_fermi_level_percent": {"Sr 4d": 51, "Al 3p": 44, "the rest": 5}, "states_at_the_fermi_level_per_eV_per_atom_of_its_element": {"Sr 4d": 0.33, "Al 3p": 0.87, "O 2p": 0.004}}, "ground_state": {"method": "r²SCAN+rVV10", "program": "our DFT code", "energy_above_hull_meV_per_atom": 14, "magnetic_order": "antiferromagnetic"}, "notes_on_the_results": {"notes": ["Within 1.5 eV of the Fermi level the density of states, per eV and atom and averaged over about 0.1 eV, is highest (0.75) at −0.35 eV. It stays above half of that from −1.48 to +0.33 eV. Within 1.5 eV of the Fermi level it is lowest (0.039) at +0.65 eV.", "The remaining notes are on the crystal's structure and ground state.", "In its magnetic order, a distortion strains the crystal by up to 1.5% and shifts atoms by up to 0.01 Å, which is averaged out in the structure that is given."]}, "run_times": {"this_property": ["Our DFT code, r²SCAN+rVV10 single point with density of states, 2 runs (20 atoms, 147 k-points, 676-point k-mesh for the density of states, spin-polarised): 77 to 81 s each on 16 vCPUs (AMD EPYC).", "Of these, the runs added for the analysis of the shells (methods run: r²SCAN+rVV10) used 21 vCPU-minutes.", "Of these, the runs added for the analysis of the Fermi level (methods run: r²SCAN+rVV10) used 22 vCPU-minutes.", "A calculation may also rest on runs that weren't added for it."]}}